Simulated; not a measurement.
{"material": "Fm-3m Co₂MnSi(111) on P4/mmm CuAu(110)", "family": "joints between two conductors", "design": {"substrate": "CuAu", "film": "Co2MnSi", "fit": 1}, "method": "One abrupt interface between two stoichiometric slabs in vacuum, at 0 K, with the film strained to the substrate. Indices are on the axes of each space group's standard setting. Each crystal was relaxed beforehand in r²SCAN+rVV10 in VASP. The learned potential PET-MAD ranked its faces and endings, and with D3 chose the arrangement, and but for magnetic metals and some other magnets set the film's thinning and inner displacements and each slab's far face, which DFT holds as they are. r²SCAN+rVV10 in our DFT code (PAW, 480 eV, dipole correction) relaxed up to 6 Å on each side of the interface, and the same atoms of each slab alone, for up to three pairs of endings. The values are those of the pair with the highest work of separation less the cost of its two cuts, which is the potential's less what the bare slabs gain in DFT.", "check_against_measurements": {"summary": "The works were compared with published values for 30 pairs. The 6 pairs of solid elements, whose values rest on estimated surface energies, were 0.27 J/m² off (root mean square), but the 24 of a metal on a carbide, nitride or boride, mostly measured as liquid drops and then raised by 28% (the median by which the solid metals' calculated surface energies exceed their liquids' measured surface tensions), were 1.3 J/m² too high on average, and their differences hardly beat predicting none (1.15 against 1.26 J/m²). The work functions of 41 faces, nearly all of elements, were 0.31 eV off, and 0.11 eV too low on average. Works between other compounds, and the distance, are unchecked. About a fifth of the library was added after this comparison: most of its magnets, ordered alloys and semimetals, every crystal of over 24 atoms, and those with Pr, Nd or a noble gas.", "properties": {"work of separation": {"bar": "missed, with an error in a change of 1.18 J/m², against a bar of 0.45 and 1.44 for predicting no change", "least_change_taken_as_resolved": "1.45 J/m²"}, "contact potential": {"bar": "missed, with an error in a change of 0.41 eV, against a bar of 0.30 and 0.82 for predicting no change", "least_change_taken_as_resolved": "0.45 eV"}}}, "warnings": ["Nothing tests how far the two crystals would react in time, or whether this interface could be grown. Other faces, endings or oxygen contents can give very different values."], "caution": "Some of these results are doubtful; see the notes after them.", "substrate": {"formula": "CuAu", "space_group": "P4/mmm", "face": "(110)", "cells_in_the_ending": 1, "outer_planes_before_relaxing": "CuAu, CuAu at 2.0 Å", "on_the_relaxed_bare_face": "each element's outermost atom lies at a depth of 0.0 Å for Au and 0.1 Å for Cu", "bare_work_function_eV": 5.0}, "film": {"formula": "Co2MnSi", "space_group": "Fm-3m", "face": "(111)", "cells_in_the_ending": 1, "outer_planes_before_relaxing": "Co, Mn at 0.8 Å, Co at 1.6 Å, Si at 2.4 Å", "on_the_relaxed_bare_face": "each element's outermost atom lies at a depth of 0.0 Å for Co, 0.7 Å for Mn and 2.3 Å for Si", "note": "The lattice lengths are the unstrained crystal's, and the bare levels the strained film's.", "bare_work_function_eV": 4.1}, "fit": "2 cells of Co₂MnSi(111) on 2 of CuAu(110), with [10-1] along [1-10], in 28.1 Å² and 56 atoms; the film is strained by +4.0% and +0.4% in the plane and −2.4% along its normal", "values": {"work_of_separation_J_per_m2": 3.47, "shortest_distance_across_A": 2.44, "contact_potential_eV": -0.9}, "standard_errors": {"work_of_separation_J_per_m2": 0.09, "contact_potential_eV": 0.05, "shortest_distance_across_A": 0.01}, "definitions": {"work_of_separation_J_per_m2": "The energy to part the interface into two relaxed slabs, with the film still strained.", "shortest_distance_across_A": "The shortest distance between an atom of the substrate and one of the film.", "contact_potential_eV": "The film's work function less the substrate's, on the bare faces that join.", "standard_errors": "Rough allowances for tied endings, a field in a slab, charge in r²SCAN's bands or a semimetal's gap on the k-mesh. They aren't statistical, and leave out the method's own error."}, "search": ["the learned potential PET-MAD, with D3's dispersion, relaxed 30 placings of 3 pairs of endings, and has a work of separation of 3.49 J/m² for this one", "CuAu ends, before relaxing and in one cell of its face, in CuAu, CuAu at 2.0 Å", "Co₂MnSi ends, before relaxing and in one cell of its face, in Co, Mn at 0.8 Å, Co at 1.6 Å, Si at 2.4 Å", "CuAu's (110) is (100) on the fcc-like axes that are often used for it", "the potential has no spin, and was given Ni in place of Co", "in the search, ferromagnetic Co₂MnSi kept its bulk's structure throughout"], "other_endings": ["in the same DFT with Co₂MnSi ending in Mn, Co at 0.8 Å, Si at 1.6 Å, Co at 2.4 Å, which ranks 0.15 J/m² behind: contact potential −0.81 eV and work of separation 3.29 J/m², with a bare work function of 4.19 eV for Co₂MnSi and Mn–Cu nearest across (its joined cell's furthest atom, of Au, moved 1.14 Å)", "in the same DFT with Co₂MnSi ending in Si, Co at 0.8 Å, Mn at 1.6 Å, Co at 2.4 Å, which ranks 0.32 J/m² behind: contact potential +0.37 eV and work of separation 2.98 J/m², with a bare work function of 5.37 eV for Co₂MnSi and Si–Cu nearest across (its joined cell's furthest atom, of Mn, moved 0.17 Å)", "another pair of endings ties with the first, in this ranking or in the potential's alone, so its values could have come first"], "bonding": "shortest distance across 2.44 Å (Co–Cu, the film's atom first); contacts within 1.17 times their covalent radii and 0.7 Å of both atoms' shortest: Co–Cu 21.4 per nm² at 2.44–2.77 Å, Co–Au 24.9 per nm² at 2.47–2.98 Å, Mn–Au 14.2 per nm² at 2.69–3.01 Å, Mn–Cu 3.6 per nm² at 2.70 Å", "structure": {"cell_A": [[0.0, 4.098, 0.0], [-6.854, 0.0, 0.0], [0.0, 0.0, 38.4]], "symbols": "Cu Au Cu Au Cu Au Cu Au Cu Au Cu Au Cu Au Cu Au Cu Au Cu Au Cu Au Cu Au Si Co Mn Co Si Co Mn Co Si Co Mn Co Si Co Mn Co Si Co Mn Co Si Co Mn Co Si Co Mn Co Si Co Mn Co", "substrate_atoms": 24, "positions_from_the_learned_potential_A": [[-3.43, 2.04, 7.4], [-1.72, 4.09, 7.32], [-3.43, 4.1, 9.35], [-1.71, 2.05, 9.41], [-3.43, 2.05, 11.43], [-1.71, 4.1, 11.43], [-3.45, 4.1, 13.58], [-1.69, 2.05, 13.46], [-3.34, 2.04, 15.49], [-1.5, 0.0, 15.41], [-3.4, 4.09, 16.99], [-2.12, 2.04, 18.14], [-0.0, 2.04, 7.4], [-5.14, 4.09, 7.32], [-0.0, 4.1, 9.35], [-5.14, 2.05, 9.41], [-6.85, 2.05, 11.43], [-5.14, 4.1, 11.43], [-6.84, 4.1, 13.33], [-5.16, 2.05, 13.51], [-0.23, 2.05, 16.2], [-5.43, 4.09, 15.48], [-0.05, 0.0, 17.79], [-4.94, 2.04, 17.57], [-6.75, 2.05, 31.08], [-5.61, 4.1, 30.3], [-1.04, 4.1, 29.51], [-6.75, 2.05, 28.73], [-5.61, 4.1, 27.94], [-1.04, 4.1, 27.16], [-6.75, 2.05, 26.37], [-5.61, 4.1, 25.59], [-1.04, 4.1, 24.8], [-6.75, 2.05, 24.02], [-5.61, 4.1, 23.23], [-1.04, 4.1, 22.45], [-6.75, 2.05, 21.66], [-5.61, 4.1, 20.88], [-1.04, 4.1, 20.09], [-6.75, 2.05, 19.31], [-3.33, 4.1, 31.08], [-2.18, 2.05, 30.3], [-4.47, 2.05, 29.51], [-3.33, 4.1, 28.73], [-2.18, 2.05, 27.94], [-4.47, 2.05, 27.16], [-3.33, 4.1, 26.37], [-2.18, 2.05, 25.59], [-4.47, 2.05, 24.8], [-3.33, 4.1, 24.02], [-2.18, 2.05, 23.23], [-4.47, 2.05, 22.45], [-3.33, 4.1, 21.66], [-2.18, 2.05, 20.88], [-4.47, 2.05, 20.09], [-3.33, 4.1, 19.31]], "relaxed_positions_A": [[-3.43, 2.04, 7.4], [-1.72, 4.09, 7.32], [-3.43, 4.1, 9.35], [-1.71, 2.05, 9.41], [-3.43, 2.05, 11.43], [-1.71, 4.1, 11.43], [-3.49, 4.1, 13.64], [-1.72, 2.05, 13.47], [-3.34, 2.05, 15.53], [-1.49, -0.0, 15.4], [-3.46, 4.1, 16.96], [-2.73, 2.05, 18.33], [-0.0, 2.04, 7.4], [-5.14, 4.09, 7.32], [-0.0, 4.1, 9.35], [-5.14, 2.05, 9.41], [-6.85, 2.05, 11.43], [-5.14, 4.1, 11.43], [-6.84, 4.09, 13.31], [-5.16, 2.05, 13.54], [-0.79, 2.04, 16.72], [-5.55, 4.1, 15.52], [0.19, -0.0, 18.17], [-5.26, 2.05, 17.46], [-7.39, 2.05, 31.15], [-6.24, 4.1, 30.36], [-1.67, 4.1, 29.58], [-7.39, 2.05, 28.79], [-6.24, 4.1, 28.01], [-1.67, 4.1, 27.22], [-7.39, 2.05, 26.44], [-6.24, 4.1, 25.65], [-1.67, 4.1, 24.87], [-7.39, 2.05, 24.04], [-6.26, 4.1, 23.25], [-1.71, 4.1, 22.48], [-7.4, 2.05, 21.67], [-6.29, 4.1, 20.86], [-1.74, 4.1, 20.05], [-7.33, 2.05, 19.32], [-3.96, 4.1, 31.15], [-2.82, 2.05, 30.36], [-5.1, 2.05, 29.58], [-3.96, 4.1, 28.79], [-2.82, 2.05, 28.01], [-5.1, 2.05, 27.22], [-3.96, 4.1, 26.44], [-2.82, 2.05, 25.65], [-5.1, 2.05, 24.87], [-3.96, 4.1, 24.04], [-2.82, 2.05, 23.27], [-5.12, 2.05, 22.51], [-4.0, 4.1, 21.67], [-2.84, 2.05, 20.92], [-5.12, 2.05, 20.15], [-4.14, 4.1, 19.31]], "largest_force_eV_per_A": 0.064}, "notes_on_the_results": {"warnings": ["The joined cell has rearranged, moving an atom of Cu in CuAu by 1.4 Å, and another search could end elsewhere.", "The calculated cell of CuAu differs in shape from its measured one by over 5%, so the fit and the strains may not be the real crystal's."]}, "run_times": ["structure search with the learned potential PET-MAD and D3 (56 atoms): 83 s on 16 vCPUs (AMD EPYC).", "r²SCAN+rVV10 relaxation of a slab in our DFT code, 8 runs (24 to 56 atoms): 30 to 1,282 s each on 16 vCPUs (AMD EPYC, Intel Xeon).", "r²SCAN+rVV10 single point of a slab in our DFT code, 6 runs (24 to 56 atoms): 74 to 527 s each on 16 vCPUs (AMD EPYC, Intel Xeon).", "r²SCAN+rVV10 single point of a slab in our DFT code (32 atoms): 465 s on 16 vCPUs (Intel Xeon)."]}